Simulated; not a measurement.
{"formula": "Cs5IBr4", "space_group": "I4/mmm", "property": "refractive index and optical absorption", "method": {"name": "r²SCAN+rVV10 by independent particles, moved to HSE06's gap, without excitons, local fields, phonons or spin–orbit coupling", "program": "dft", "known_error": "In our tests on 54 crystals with direct gaps over 1.2 eV, it missed the refractive index measured below the gap by 3% on average, while Abbe numbers were about a quarter too high, and absorption near the edge was often only half the measured."}, "notes": ["If p, d or f levels of I form a band edge, spin–orbit coupling mixes them, which can brighten a weak or forbidden transition, though not one that parity forbids, and can shrink the spread between polarisations.", "The onsets rest on HSE06's gap, which is too narrow in such halides, and leave out excitons, which lower a real edge and so take back part of that error. In our tests on five, that gap lay from 1.5 eV under the measured edge of absorption to 0.3 above it.", "The remaining notes are on the crystal's structure and ground state.", "The gap of a halide in r²SCAN+rVV10 is typically 25 to 35% too narrow, by our tests.", "With spin–orbit coupling a gap in r²SCAN+rVV10 is usually too narrow, so it needn't be nearer the real one than the gap without."], "caution": "Some of these results are doubtful; see the notes after them.", "structure": {"cell": {"a": 5.186, "c": 36.552}, "sites": [["Cs", "2a", 0, 0, 0], ["Cs", "4e", 0, 0, 0.2], ["Cs", "4e", 0, 0, 0.3965], ["I", "2b", 0, 0, 0.5], ["Br", "4e", 0, 0, 0.1009], ["Br", "4e", 0, 0, 0.2985]], "relaxed_in": "r²SCAN+rVV10", "starting_structure": "a calculated one from the Alexandria database"}, "values": {"refractive_index_at_long_wavelengths": 1.64, "electronic_permittivity": 2.68, "refractive_index_at_589_nm": 1.67, "birefringence_at_long_wavelengths": 0.0, "birefringence_at_589_nm": 0.0, "abbe_number": 34, "onset_of_direct_absorption_at_1_per_μm_eV": 5.31, "onset_above_band_gap_eV": 0.34, "onset_of_direct_absorption_at_10_per_μm_eV": 5.79, "direct_absorption_at_589_nm_per_μm": 0, "efficiency_of_an_ideal_solar_cell_0.5_μm_thick_by_direct_absorption_percent": 0.0}, "ground_state": {"method": "r²SCAN+rVV10", "program": "dft", "energy_above_hull_meV_per_atom": 51, "magnetic_order": "none"}, "notes_on_the_results": {"notes": ["Every transition is moved up by 0.60 eV, which makes the least direct gap 4.97 eV, as in HSE06. That is also its band gap.", "The transition across r²SCAN+rVV10's least direct gap, at Γ, is weak: its Kane energy 2|p|²/m is 0.63 eV, as a mean over polarisations (0.95 across c and 0.00 along c). That is summed over the 2 transitions within about 0.03 eV of the lowest. The first transition at that point whose mean Kane energy is 1 eV or more lies 0.29 eV higher.", "Direct absorption that is under 1 per μm, but can still matter in a thick piece, begins at the least direct gap of 4.97 eV.", "Some polarisation reaches 1 per μm at 5.28 eV, and at 5.39 eV all of them do, a spread of 0.11 eV. By axis, it is first reached at 5.39 eV across c and 5.28 eV along c.", "Up to 12 eV, the mean ε₂, smoothed by 0.1 eV, has peaks of 3.2 at 7.6 eV, 3.5 at 9.0 eV and 3.2 at 9.8 eV.", "Spin–orbit coupling, which is left out, narrows the least direct gap by 0.35 eV, and may move the onsets by as much."]}, "run_times": {"this_property": ["HSE06 single point with band energies (10 atoms, 25 k-points, bands at 4 k-points): 24 s on 16 vCPUs (Intel Xeon).", "r²SCAN+rVV10 single point with independent-particle optics (10 atoms, 49 k-points, 125 bands, k·p interpolation between the k-points): 2.0 min on 4 vCPUs (Intel Xeon).", "r²SCAN+rVV10 single point with independent-particle optics (10 atoms, 49 k-points, 1 k-point for the optics, 36 empty bands): 71 s on 4 vCPUs (Intel Xeon).", "Together these used 19 vCPU-minutes."]}}